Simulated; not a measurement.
{"formula": "Tl2Te3", "space_group": "Cc", "property": "band gap under pressure", "method": {"name": "r²SCAN+rVV10, from cells of slightly less and more volume with the shape and atoms relaxed, at 0 K", "program": "dft", "known_error": "In our tests of r²SCAN on nine mostly stiff crystals without moments, the gap's dE/d ln V was on average 1.0 eV from the measured one and its dE/dP 7 meV per GPa, though a soft crystal's error per GPa can be many times that."}, "notes": ["The slopes leave out spin–orbit coupling, which can change them.", "The remaining notes are on the crystal's structure and ground state.", "Without spin–orbit coupling, a narrow gap in r²SCAN+rVV10 of a compound of Sb, Te, Hg or Tl can be too wide as well as too narrow.", "With spin–orbit coupling a gap in r²SCAN+rVV10 is usually too narrow, so it needn't be nearer the real one than the gap without."], "caution": "Some of these results are doubtful; see the notes after them.", "structure": {"cell": {"a": 12.005, "b": 6.732, "c": 10.298, "beta": 123}, "sites": [["Tl", "4a", 0, 0.0127, 0], ["Tl", "4a", 0.0747, 0.4112, 0.7403], ["Te", "4a", 0.266, 0.2326, 0.5206], ["Te", "4a", 0.2852, 0.3537, 0.1375], ["Te", "4a", 0.3308, 0.0511, 0.8013]], "relaxed_in": "r²SCAN+rVV10", "starting_structure": "a calculated one from the Materials Project"}, "values": {"gap_slope_with_pressure_meV_per_GPa": -104, "gap_slope_with_log_volume_eV": 2.29, "least_direct_gap_slope_with_log_volume_eV": 0.6, "hydrostatic_bulk_modulus_GPa": 22.1}, "ground_state": {"method": "r²SCAN+rVV10", "program": "dft", "energy_above_hull_meV_per_atom": 43, "band_gap_eV": 0.51, "band_gap_with_spin_orbit_eV": 0.33, "magnetic_order": "none"}, "notes_on_the_results": {"notes": ["With 2% less and more volume (steps of 0.02 in ln V), and the shape and atoms relaxed, the pressure changes by +0.47 and −0.42 GPa, which is a bulk modulus of 22.1 GPa. Each 1% of volume changes a by 0.21%, b by 0.37% and c by 0.27%, and the angles too.", "The r²SCAN+rVV10 gap changes by −45 meV when squeezed and by +47 meV when stretched, so dE/d ln V is 2.29 eV and dE/dP is −103.7 meV per GPa.", "The least direct gap changes by −12 meV when squeezed and by +12 meV when stretched, so its dE/d ln V is 0.60 eV and its dE/dP is −27.4 meV per GPa.", "A slope of under 1 eV in the volume is within the method's error, so even its sign is unsure.", "The remaining notes are on the crystal's structure and ground state.", "The crystal lies 43 meV per atom above another structure of this formula, one from the Materials Project in space group C2/c."]}, "run_times": {"this_property": ["r²SCAN+rVV10 relaxation in a fixed cell, 7 runs (10 atoms, 108 k-points): from 11 s (1 step) to 40 s (7 steps) on 16 vCPUs (AMD EPYC), summing to 3.4 min.", "r²SCAN+rVV10 single point with band energies, 3 runs (10 atoms, 60 k-points, bands at 52 k-points): 12 to 15 s each on 16 vCPUs (AMD EPYC), summing to 41 s.", "Together these used 66 vCPU-minutes."]}}